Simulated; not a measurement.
{"formula": "Sc6Zr2N", "space_group": "C2/c", "property": "magnetic ground state among collinear orders", "method": {"name": "r²SCAN", "program": "dft", "known_error": "On metals with no moment on V to Ni or in an f shell in our tests, it told rightly whether a magnet has a net moment or is an antiferromagnet in 4 of 7, gave moments to 7 of 18 that have no magnetic order, and made weak magnets' moments several times too large. Its competing phases and elements may have used one too. Put on one zero, their energies agreed within 0.13 meV per atom in nine of ten, but about one magnetic run in fifty ended in another state."}, "notes": ["The moments are spins alone, and a site's is that within a sphere whose radius is about 0.4 of its atom's shortest bond.", "A label such as Sc1 counts that element's sites, in the structure's order."], "caution": "Some of these results are doubtful; see the notes after them.", "structure": {"cell": {"a": 10.59, "b": 13.052, "c": 5.646, "beta": 90.36}, "sites": [["Sc", "8f", 0.1194, 0.0566, 0.4278], ["Sc", "8f", 0.1241, 0.1835, 0.9138], ["Sc", "8f", 0.1222, 0.3156, 0.4111], ["Zr", "8f", 0.1177, 0.4386, 0.9101], ["N", "4e", 0, 0.9372, 0.25]], "relaxed_in": "r²SCAN", "starting_structure": "a calculated one from the Alexandria database"}, "values": {"magnetic_order": "ferromagnetic", "kind_of_order_is_decided_in_this_method": true, "net_moment_μB_per_formula_unit": 3.03, "magnetisation_T": 0.18, "site_moments_μB": {"Sc1": 0.23, "Sc2": 0.2, "Sc3": 0.17}, "spin_polarisation_at_fermi_level_percent": -6, "list_of_orders": [{"order": "parallel spins", "energy_meV_per_magnetic_atom": 0}, {"order": "spins opposed in none of the Sc3–Sc3 pairs at 3.15 Å, none of the Sc2–Sc3 pairs at 3.26 Å, none of the Sc2–Sc2 pairs at 3.32 Å and all at 5.56 Å (0.2 μB on only 2/3 of the Sc)", "energy_meV_per_magnetic_atom": 5.8}, {"order": "spins opposed in all of the Sc1–Sc1 pairs at 3.05 Å, all of the Sc3–Sc3 pairs at 3.15 Å, none of the Sc2–Sc3 pairs at 3.26 Å, none of the Sc2–Sc2 pairs at 3.32 Å, all of the Sc1–Sc1 pairs at 4.44 Å, all of the Sc1–Sc2 pairs at 4.49 Å and 1/3 of the Sc2–Sc2 pairs at 5.56 Å (0.2 μB on only 1/3 of the Sc)", "energy_meV_per_magnetic_atom": 6.7}]}, "ground_state": {"method": "r²SCAN", "program": "dft", "energy_above_hull_meV_per_atom": 57}, "notes_on_the_results": {"notes": ["By their coarse meshes of k-points, the list's energies can be several meV off.", "The polarisation is averaged over about 0.1 eV, and is negative since it favours the minority spin.", "The pairs that N bridges at over 140° are Sc–N–Sc at 4.44 Å (176°) and 4.49 Å (178°). DFT often gives a metal weak moments that the real one lacks, so this one's may not be real.", "This is the lowest state found from 33 collinear starts. The list's distances and energies, per Sc, are from rougher runs with fewer k-points, on the structure relaxed from parallel spins. With the two compared states relaxed and with the full k-points, the best other state lies 5.3 meV per Sc higher. The list leaves out further states, from +7.2 up."]}}